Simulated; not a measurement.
{"material": "amorphous Ge₃₄As₁₅Se₅₁", "nominal_atomic_percent": {"As": 15.0, "Ge": 34.0, "Se": 51.0}, "how_its_cells_were_made": "A learned potential (a NEP) cooled 6 melts of about 100 atoms (starting temperature 1200 K) at 0.7 K/ps, under 0.3 GPa, and another, PET-MAD, annealed them. VASP, in r²SCAN+rVV10 without spin, then relaxed each glass's atoms and volume at 0 K. The melts were cooled under a load, which was chosen to bring six trial glasses near their measured densities. So fast a quench leaves more disorder than a real glass has, and the composition may really crystallise or unmix.", "cell": "Number 2 of 6. One cell's values scatter about the glass's.", "atoms_in_the_cell": {"As": 16, "Ge": 34, "Se": 52}, "structure": {"method": "A learned potential's quench, last relaxed in r²SCAN+rVV10 by our DFT code.", "cubic_cell_side_angstrom": 14.167, "positions_angstrom": {"As": [[5.04, 9.09, 11.15], [10.98, 13.87, 0.38], [3.61, 12.63, 13.19], [9.04, 8.78, 10.7], [2.09, 5.84, 12.08], [3.87, 14.0, 11.06], [5.23, 8.68, 4.1], [1.23, 3.89, 11.05], [10.83, 5.27, 0.7], [8.38, 8.8, 13.12], [13.07, 12.98, 13.34], [3.5, 6.91, 3.81], [8.72, 3.21, 5.8], [4.25, 4.88, 0.8], [6.31, 3.63, 5.95], [1.29, 7.94, 3.78]], "Ge": [[9.17, 6.3, 4.04], [2.41, 3.85, 8.86], [11.47, 9.14, 11.08], [5.97, 12.18, 13.69], [10.38, 8.38, 7.12], [5.42, 3.02, 8.14], [11.43, 3.6, 12.12], [11.97, 10.98, 0.06], [5.32, 7.07, 0.42], [3.27, 10.76, 11.6], [6.29, 12.56, 5.32], [11.83, 11.69, 5.92], [1.97, 2.1, 12.52], [9.38, 5.28, 7.01], [8.56, 4.19, 1.25], [4.54, 4.75, 12.39], [4.57, 10.08, 2.2], [5.34, 1.47, 4.63], [0.22, 5.74, 3.48], [1.88, 5.03, 0.2], [8.85, 2.86, 9.45], [4.64, 11.27, 8.08], [11.94, 5.94, 4.07], [3.8, 12.31, 4.79], [12.07, 13.25, 2.55], [6.85, 10.46, 12.16], [13.66, 2.31, 4.23], [0.82, 13.71, 6.86], [6.84, 1.59, 0.9], [12.17, 11.23, 9.84], [0.52, 8.86, 10.05], [1.88, 6.83, 7.18], [6.61, 7.47, 2.46], [9.26, 10.8, 3.62]], "Se": [[4.43, 5.05, 9.1], [1.48, 0.19, 11.2], [6.68, 2.04, 9.91], [12.21, 8.81, 13.36], [10.38, 5.69, 12.5], [7.0, 6.8, 12.89], [1.25, 2.69, 0.48], [11.63, 3.54, 3.74], [1.43, 3.68, 3.83], [4.29, 2.16, 12.47], [8.89, 8.16, 2.43], [6.52, 11.34, 1.7], [8.19, 7.26, 6.25], [13.09, 3.37, 10.42], [2.81, 11.54, 2.75], [14.05, 11.93, 5.34], [2.89, 12.0, 9.55], [5.94, 13.17, 7.64], [14.07, 10.61, 8.58], [12.16, 13.25, 11.1], [7.45, 0.19, 4.42], [8.79, 2.02, 2.25], [7.23, 3.47, 13.6], [5.71, 9.32, 8.86], [12.94, 11.03, 2.24], [2.55, 0.09, 5.13], [10.6, 13.25, 4.5], [2.5, 7.86, 9.25], [4.87, 1.6, 2.15], [13.94, 0.54, 2.63], [8.9, 5.24, 9.36], [9.76, 11.8, 0.06], [10.73, 12.03, 8.06], [7.01, 5.13, 3.03], [3.89, 6.23, 6.07], [1.17, 9.78, 12.17], [0.06, 6.25, 1.1], [7.3, 14.11, 13.37], [11.87, 3.15, 0.23], [7.68, 10.66, 5.54], [0.54, 8.36, 6.01], [11.13, 9.51, 4.99], [9.74, 1.88, 7.49], [0.67, 4.85, 7.6], [12.83, 7.39, 10.18], [3.28, 10.54, 6.29], [11.66, 6.14, 6.67], [3.8, 8.93, 0.24], [3.33, 1.79, 8.16], [13.53, 1.52, 6.44], [8.46, 11.12, 10.52], [9.97, 1.91, 11.3]]}}, "density": {"method": "The volume that VASP's r²SCAN+rVV10 gave after the learned potential's quench.", "known_error": "It was about 4% under the measured density in 32 chalcogenide glasses and films.", "g_per_cm3": 4.54}, "thermal_conductivity": {"method": "Calculated by the harmonic theory of Allen and Feldman, in r²SCAN+rVV10 without spin, by our plane-wave PAW DFT code. That relaxed the cell's atoms again at its volume, to 0.003 eV/Å, and found its force constants by perturbation theory, at 300 eV and Γ. They were interpolated to 4×4×4 wavevectors, with the long-ranged forces of the Born charges. A mode's diffusivity sums its couplings to the others by the heat flux, and we gave that sum's delta function a Gaussian's standard deviation of 0.43 meV, which is four spacings of the lower half of the modes. The modes have Bose–Einstein statistics, and the structure is frozen at every temperature. Anharmonicity, the long free paths of sound waves, any electrons' heat and a film's interfaces are left out.", "known_error": "It usually reads low, and it failed its check on changes. For about 35 chalcogenide glasses and films at room temperature, it gave a median of about 0.75 of the measured value, and 0.6 to 1.15 for eight in ten. Most bulk selenides read about 0.7, as did Ge₂Sb₂Te₅, the best-measured film, while one laboratory's films and two Te-rich glasses mostly read high. It followed the changes among bulk Ge–Ga–Se glasses, but among like tellurides it did worse than assuming none. Other temperatures are unchecked, and many such glasses soften or crystallise below 600 K.", "at_300_k_w_per_m_k": 0.174, "along_x_y_and_z_at_300_k_w_per_m_k": [0.178, 0.157, 0.187], "by_temperature_w_per_m_k": {"100 K": 0.154, "150 K": 0.165, "200 K": 0.17, "250 K": 0.172, "300 K": 0.174, "400 K": 0.175, "500 K": 0.176, "600 K": 0.176}}, "dielectric_response": {"method": "Perturbation theory in r²SCAN+rVV10 by our DFT code, on one shifted k-point, with the ions' part from the harmonic modes at Γ. One soft mode can dominate that part in a cell.", "known_error": "These weren't checked against measurements, and defect levels in a quenched cell's gap can inflate them. In 99 chalcogenide cells the electronic constant was a median 6% above that of a method in VASP, and the static one 9%.", "electronic_dielectric_constant": 8.82, "static_dielectric_constant": 13.7, "mean_born_charges_e": {"As": 0.35, "Ge": 2.15, "Se": -1.51}}, "run_times": ["r²SCAN+rVV10 relaxation, perturbation theory with a field and Allen–Feldman sums in our DFT code (102 atoms): 1,055 s on 16 vCPUs (AMD EPYC)."]}